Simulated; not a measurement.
{"formula": "AgCuIn2S4", "space_group": "I-4", "property": "large polarons", "method": {"name": "r²SCAN, by Fröhlich's model and Feynman's solution of it, from the band masses, the Born charges and the vibrations at Γ", "program": "dft", "known_error": "In our tests on six simple semiconductors and halides, the electrons' coupling lay within 20% of the value that follows from measurements in five (listed by Devreese, arXiv:cond-mat/0004497) and was half of it in CuCl (whose measured phonon we took from memory), and holes, edges of d or f bands and compounds of Pb, Bi or Po weren't tested."}, "notes": ["Spin–orbit coupling is left out. Where an edge is made of the levels of In, other than s levels, it can change that carrier's mass severalfold, and the other values change with the mass.", "Masses are in electron masses, at the polar phonons' energy from each band edge, and α is the Fröhlich coupling. The model leaves out short-range forces, which can trap a carrier whatever its α.", "The remaining notes are on the crystal's structure and ground state.", "r²SCAN puts Cu's and Ag's filled d levels too high, so such a compound's gap is typically 0.6 to 1.1 eV too narrow, and can close."], "caution": "Some of these results are doubtful; see the notes after them.", "structure": {"cell": {"a": 5.67, "c": 11.361}, "sites": [["Ag", "2a", 0, 0, 0], ["Cu", "2c", 0, 0.5, 0.25], ["In", "2b", 0, 0, 0.5], ["In", "2d", 0, 0.5, 0.75], ["S", "8g", 0.2318, 0.2588, 0.3668]], "relaxed_in": "r²SCAN", "starting_structure": "a calculated one from the Materials Project"}, "values": {"electron_frohlich_coupling": 0.204, "electron_polaron_binding_meV": 7.2, "electron_polaron_mass_m_e": 0.11, "hole_frohlich_coupling": 0.575, "hole_polaron_binding_meV": 20, "hole_polaron_mass_m_e": 0.92, "mean_longitudinal_polar_phonon_meV": 35}, "ground_state": {"method": "r²SCAN", "program": "dft", "energy_above_hull_meV_per_atom": 6, "magnetic_order": "none"}, "notes_on_the_results": {"notes": ["ε∞ is 8.18 and ε₀ is 11.2, and 1/ε∞ − 1/ε₀, as a mean over directions, is 0.0330. The longitudinal polar modes that screen most lie between 30 and 42 meV.", "Electrons, at Γ: the conductivity mass is 0.10, and α uses ⟨√m⟩² = 0.097. Summed over the polar modes, α is 0.20, and with a mean phonon of 35 meV the length √(ħ/2mω) is 33.5 Å. The polaron is bound by 7.2 meV, and its mass is 0.11.", "Holes, at Γ: the conductivity mass is 0.82, and α uses ⟨√m⟩² = 0.79. Summed over the polar modes, α is 0.57, and with a mean phonon of 35 meV the length √(ħ/2mω) is 11.7 Å. The polaron is bound by 20.3 meV, and its mass is 0.92. With the band's anisotropy, the coupling adds to the polaron's mass, to first order, as α = 0.67 would in a round band. By direction and band, the masses run from about 0.12 to 1.4 or more, so one mass stands for them only roughly.", "Each band within 0.12 eV of an edge is calculated out to 0.4 Å⁻¹ from it, and interpolated smoothly between the calculated directions. The conductivity mass is from the carriers' mean squared speed in those bands, by Boltzmann's weights. Their kT is set to two fifths of the phonons' energy, so that a parabolic band's current would be carried at that energy.", "For the coupling and the range of masses, a band is taken as a parabola in each direction, which understates α and the polaron's mass where it flattens further out. Where it doesn't reach the phonons' energy, the parabola is fitted where it comes nearest to that, and is rough. In the coupling, a split-off band counts by its Boltzmann factor at 300 K, or is left out if it's over 0.04 eV away and flat in some direction. A polaron's mass is the conductivity mass times the factor that Feynman's whole solution gives for the ellipsoid that best fits its band.", "With so narrow a calculated gap, ε∞ and a light band's mass can be far off, and the polarons' values with them."]}, "run_times": {"this_property": ["r²SCAN DFPT Γ-point phonons, permittivity and Born charges with their ground state (8 atoms, 200 k-points, 3,520-point k-mesh for the field's response in a reduced basis): 26 min on 32 vCPUs (Intel Xeon).", "r²SCAN single point with band energies, 2 runs (8 atoms, 128 k-points): 25 s (bands at 49 k-points) and 66 s (bands at 169 k-points) on 4 vCPUs (Intel Xeon).", "Together these used 14 vCPU-hours."]}}